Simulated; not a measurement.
{"formula": "CaRhPtAl5", "space_group": "Imm2", "property": "Bader charges", "method": {"name": "r²SCAN, with Bader's analysis of the density", "program": "our DFT code", "known_error": "In our tests on over 100 crystals, our DFT code's and VASP's mean charges of an element differed by 0.01 e in the median, and by about 0.3 e at most, in perchlorates, where our DFT code's match a calculation with all the electrons."}, "notes": ["Sites are numbered by element in the order of the structure's list, and are given only where an element's atoms differ by 0.05 e or more.", "A Bader charge is not an oxidation state: in a salt it's usually smaller, and in an alloy it also counts how the atoms share the space.", "Our own script averages the atoms' charges, and gives any maximum of the density on a bond between two like atoms of a non-metal or metalloid to those atoms.", "Electrons between the atoms, as in an electride, count as an atom's unless the density has a maximum there.", "The values leave out spin–orbit coupling."], "values": {"mean_charges_e": {"Ca": 1.42, "Rh": -4.08, "Pt": -4.15, "Al": 1.36}, "charges_of_unlike_sites_e": {"Al1": 1.47, "Al2": 1.38, "Al3": 1.29}, "mean_basin_volumes_Å3": {"Ca": 14.4, "Rh": 36.6, "Pt": 38.3, "Al": 11.0}}, "structure": {"cell": {"a": 3.937, "b": 7.387, "c": 9.918}, "sites": [["Ca", "2a", 0, 0, 0], ["Rh", "2b", 0, 0.5, 0.2379], ["Pt", "2b", 0, 0.5, 0.7542], ["Al", "2b", 0, 0.5, 0.9989], ["Al", "4d", 0, 0.188, 0.6517], ["Al", "4d", 0, 0.194, 0.3438]], "relaxed_in": "r²SCAN", "starting_structure": "a calculated one from the Open Quantum Materials Database"}, "ground_state": {"method": "r²SCAN", "program": "our DFT code", "energy_above_hull_meV_per_atom": 89, "magnetic_order": "none"}, "run_times": {"this_property": ["Our DFT code, r²SCAN single point with Bader charges (8 atoms, 640 k-points): 24 s on 4 vCPUs (AMD EPYC)."]}}